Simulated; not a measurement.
{"formula": "Cu2CoSnS4", "space_group": "I-42m", "property": "relaxed structure and ground state", "method": {"name": "B3LYP", "program": "dft", "in_general": "The crystal is relaxed with density functional theory in a plane-wave PAW code, using B3LYP, a hybrid functional that was fitted to molecules, with a fifth of exact exchange, with spin. DFT starts from a learned potential's guess (PET-MAD or PET-OMat) where that lies near the starting structure, and from the starting structure too where the guess goes far. A few collinear magnetic orders are tried wherever a moment survives, and the relaxation keeps the starting symmetry unless such an order lowers it. All this is at 0 K, for perfectly ordered crystals, without zero-point energy, spin–orbit coupling, a Hubbard U or long-range dispersion forces. Here r²SCAN relaxes each crystal first and searches its magnetic orders. B3LYP then relaxes it again on a coarser k-mesh, and its energy is corrected to the usual mesh by the change that r²SCAN shows between the two. In HSE06, where we tested it, that leaves an error of about 2 meV per atom in an insulator, and up to 20 in a metal. Where both functionals give a crystal no moments and a gap of over 0.15 eV, and r²SCAN shows that the coarser mesh displaces its structure, that is corrected in the same way.", "caveats": ["The hcp Co that was compared keeps the crystal's symmetry. In our tests in HSE06, a state of its d orbitals with lower symmetry lay up to 0.11 eV per atom below that, though still above fcc Co."]}, "notes": ["The hcp Co that was compared keeps the crystal's symmetry. In our tests in HSE06, a state of its d orbitals with lower symmetry lay up to 0.11 eV per atom below that, though still above fcc Co."], "values": {"volume_Å3_per_atom": 20.92, "density_g_per_cm3": 4.3, "formation_energy_eV_per_atom": -0.569, "band_gap_eV": 1.83, "least_direct_gap_eV": 1.84, "magnetic_order": "antiferromagnetic", "net_spin_moment_μB_per_formula_unit": 0.0, "largest_atomic_spin_moment_μB": 2.47}, "structure": {"cell": {"a": 5.499, "c": 11.071}, "sites": [["Cu", "4d", 0, 0.5, 0.25], ["Co", "2a", 0, 0, 0], ["Sn", "2b", 0, 0, 0.5], ["S", "8i", 0.2425, 0.2425, 0.1284]], "relaxed_in": "B3LYP", "starting_structure": "a measured one from the Crystallography Open Database", "before_relaxation": {"space_group": "I-42m", "cell": {"a": 5.396, "c": 10.789}, "sites": [["Cu", "4d", 0, 0.5, 0.25], ["Co", "2a", 0, 0, 0], ["Sn", "2b", 0, 0, 0.5], ["S", "8i", 0.2421, 0.2421, 0.1332]]}}, "measured": ["Measured at an unlisted temperature: a = 5.396 Å and c = 10.789 Å (Gulay et al., Journal of Alloys and Compounds 377, 306, 2004; COD 1533607). The relaxed volume is 6.6% larger. In the measured cell, the relaxed fractional coordinates put every atom within 0.06 Å of its measured place."], "notes_on_the_results": {"notes": ["Relaxed Cu₂CoSnS₄: space group I-42m, 8 atoms in the primitive cell, 20.92 Å³ per atom, 4.30 g/cm³", "Neighbours: Cu has 4 S at 2.37 Å [CuS₄ tetrahedron]. Co has 4 S at 2.36 Å [CoS₄ tetrahedron]. Sn has 4 S at 2.46 Å [SnS₄ tetrahedron]. S has 1 Co at 2.36 Å, 2 Cu at 2.37 Å and 1 Sn at 2.46 Å. The shortest Cu–Cu distance is 3.89 Å, Co–Sn 3.89 Å, Cu–Co 3.90 Å and Cu–Sn 3.90 Å.", "Formation energy: −0.569 eV per atom, from fcc Cu (space group Fm-3m), ferromagnetic fcc Co (space group Fm-3m; B3LYP puts this form 191 meV per atom lower than hcp Co), grey Sn (space group Fd-3m) and orthorhombic S₈ (space group Fddd).", "Magnetism: antiferromagnetic, with no net moment. Spins are opposed in half of the Co–Co pairs at 5.50 Å and in half at 6.76 Å. The spins form alternating (101) layers, 4.9 Å apart. The moments within atomic spheres, whose radii are about 0.4 of each atom's shortest bond and so grow with it, are Co ±2.47, S ±0.04 μB. r²SCAN searched the magnetic orders from five collinear starts, and its best with opposed spins was then relaxed in B3LYP, as were parallel spins. In B3LYP it lies 8.4 meV per Co below them. In r²SCAN itself, the best order with opposed spins lies 27 meV per Co below parallel spins.", "r²SCAN had relaxed the crystal to 19.39 Å³ per atom.", "Band gap (B3LYP): 1.83 eV, indirect. The least direct gap is 1.84 eV. That is in the zone of the magnetic cell, which is twice as large as the crystal's primitive cell and folds its bands. On this structure r²SCAN's gap is 0.71 eV, and its least direct gap is 0.79 eV."]}, "run_times": {"this_calculation": ["r²SCAN single point, 12 runs: from 4 s (8 atoms, 75 k-points, light settings) to 41 s (16 atoms, 32 k-points, spin-polarised) on 4 vCPUs, summing to 3.1 min.", "r²SCAN single point, 3 runs (16 atoms, spin-polarised): from 15 s (128 k-points) to 22 s (64 k-points, light settings) on 16 vCPUs, summing to 58 s.", "r²SCAN relaxation (8 atoms, 147 k-points, spin-polarised, 5 steps): 21 s on 4 vCPUs (AMD EPYC).", "B3LYP single point, 3 runs (spin-polarised): from 23 s (16 atoms, 24 k-points) to 84 s (16 atoms, 32 k-points) on 16 vCPUs, summing to 2.7 min.", "PBEsol+U single point, 4 runs (spin-polarised): from 5 s (8 atoms, 16 k-points) to 10 s (16 atoms, 15 k-points) on 4 vCPUs (AMD EPYC), summing to 28 s.", "PBEsol+U search for the lowest filling of the orbitals, 2 runs (spin-polarised, light settings): 6 s (8 atoms, 16 k-points) and 39 s (16 atoms, 15 k-points) on 4 vCPUs (AMD EPYC).", "B3LYP single point, 2 runs (spin-polarised): 36 s (8 atoms, 4×4×4 k-mesh) and 4.3 min (16 atoms, 32 k-points) on 16 vCPUs.", "B3LYP relaxation, 2 runs (spin-polarised): 90 s (8 atoms, 4×4×4 k-mesh, 5 steps) and 2.5 min (16 atoms, 32 k-points, 6 steps) on 16 vCPUs (AMD EPYC).", "r²SCAN single point with band energies, 2 runs (16 atoms, 120 k-points, spin-polarised): 70 s (bands at 142 k-points) and 73 s (bands at 31 k-points) on 16 vCPUs (Intel Xeon).", "B3LYP single point with band energies (16 atoms, 24 k-points, bands at 7 k-points, spin-polarised): 3.4 min on 16 vCPUs (Intel Xeon).", "Together these used 5.2 vCPU-hours."]}}